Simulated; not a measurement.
{"formula": "Sn3SbSe6", "space_group": "P2_1/m", "property": "Bader charges", "method": {"name": "r²SCAN+rVV10, with Bader's analysis of the density", "program": "our DFT code", "known_error": "In our tests on over 100 crystals, our DFT code's and VASP's mean charges of an element differed by 0.01 e in the median, and by about 0.3 e at most, in perchlorates, where our DFT code's match a calculation with all the electrons."}, "notes": ["Sites are numbered by element in the order of the structure's list, and are given only where an element's atoms differ by 0.05 e or more.", "A Bader charge is not an oxidation state: in a salt it's usually smaller, and in an alloy it also counts how the atoms share the space.", "Our own script averages the atoms' charges, and gives any maximum of the density on a bond between two like atoms of a non-metal or metalloid to those atoms.", "Electrons between the atoms, as in an electride, count as an atom's unless the density has a maximum there.", "The values leave out spin–orbit coupling."], "values": {"mean_charges_e": {"Sn": 1.11, "Sb": 1.03, "Se": -0.73}, "charges_of_unlike_sites_e": {"Sn1": 1.1, "Sn2": 0.92, "Sn3": 1.31, "Se1": -0.75, "Se2": -0.72, "Se3": -0.72, "Se4": -0.75, "Se5": -0.67, "Se6": -0.74}, "mean_basin_volumes_Å3": {"Sn": 21.0, "Sb": 21.8, "Se": 31.0}}, "structure": {"cell": {"a": 10.097, "b": 3.952, "c": 13.768, "beta": 99.49}, "sites": [["Sn", "2e", 0.0653, 0.25, 0.2877], ["Sn", "2e", 0.4236, 0.25, 0.819], ["Sn", "2e", 0.6451, 0.25, 0.572], ["Sb", "2e", 0.8356, 0.25, 0.0484], ["Se", "2e", 0.3357, 0.25, 0.2882], ["Se", "2e", 0.3504, 0.25, 0.0095], ["Se", "2e", 0.3765, 0.25, 0.5687], ["Se", "2e", 0.765, 0.25, 0.239], ["Se", "2e", 0.9131, 0.25, 0.5726], ["Se", "2e", 0.9542, 0.25, 0.8699]], "relaxed_in": "r²SCAN+rVV10", "starting_structure": "a calculated one from the Alexandria database"}, "ground_state": {"method": "r²SCAN+rVV10", "program": "our DFT code", "energy_above_hull_meV_per_atom": 41, "magnetic_order": "none"}, "run_times": {"this_property": ["Our DFT code, r²SCAN+rVV10 single point with Bader charges (20 atoms, 160 k-points): 33 s on 16 vCPUs (AMD EPYC)."]}}